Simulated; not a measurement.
{"film": "NiAl", "face": "NiAl(100)", "precursor": "Ni(CH2CHCH2)2", "co_reactants": ["AlCl3", "H2"], "about": "A calculated cycle of thermal atomic layer deposition (ALD), in growth on one face of the film itself, so it says nothing of nucleation on another material. Its values are calculated, and use a measurement only where they say so. The precursor and the process may never have been tried, and volatility wasn't calculated. * marks an adsorbed species, (g) a gas and (s) a solid. Formulas show which atoms are joined, and no multiple bonds.", "caveat": "In rev-vdW-DF2's tests of this slab with Cl, CO and an adatom, a finer k-mesh than the energies' moved an energy of adsorption by up to 0.02 eV (1.4%), a wider cell (where the site was the same) by 0.007 eV (0.4%), and more held layers by 0.03 eV (1.9%), where the percentages are of those energies' mean size.", "series": ["Thermal ALD on NiAl(100) with AlCl3 and then H2, in which the metal's precursor changes", "Thermal ALD on NiAl(100) from Ni(CH2CHCH2)2, in which the co-reactant changes", "Thermal ALD from Ni(CH2CHCH2)2 and AlCl3 and then H2, in which the film or its face changes"], "conditions": "Ni(CH2CHCH2)2 at 10 Pa for 2 s, then AlCl3 at 100 Pa for 10 s, then H2 at 100 Pa for 10 s, each followed by 5 s in vacuum. Single AlCl3 units are in equilibrium with larger molecules, which are taken to land as such units with no barrier.", "method": {"slab": "The slab was cut from the crystal at rev-vdW-DF2's lattice (a = 2.881 Å), and is 8.6 Å thick, with its lowest 57% of atoms held and Al outermost. In rev-vdW-DF2 its surface energy is 26% above that of the lowest face that was tried, (110), at chemical potentials midway between those of the film's equilibria with its two neighbouring solids.", "dft": "Plane-wave PAW DFT in our DFT code. Each adsorbed fragment and each step was calculated alone on a slab about 11 to 14 Å wide. Learned potentials proposed poses and paths, and rev-vdW-DF2 gave the structures and the adsorbates' harmonic vibrations. r²SCAN+rVV10, optB88-vdW and RPBE are single points on those. optB88-vdW is close kin to rev-vdW-DF2, so their agreement shows little. RPBE has no dispersion, and can leave a molecule unbound on those structures, which acts as a false barrier to its landing, so its kinetics means little for bulky precursors.", "network": "The steps were listed by rule: the loss of each ligand, the scissions of small fragments, chosen transfers of H and of ligands, and the ways to volatile products. A step outside that list may be faster. A metal complex or silane that any of our cycles doses is taken only in the pose in which it lands, even where a step makes it on the face. Some have a form that is lower by 0.2 to about 2 eV, so such a step can be far too slow. A larger ligand breaks down only by the one or two routes that a rough search with the learned potential PET-MAD found easiest, and takes H in one order. That choice matters: for one Ru precursor, adding other cycles' carbon fragments cut the growth 7 to 600 times, and the precursor's own deposition thousands of times. The co-reactant by itself runs on all this cycle's steps, which depend on the precursor's ligands, so its own deposit, and whether growth counts as self-limited, can differ greatly between cycles on one face.", "rates": "Harmonic transition-state theory, on the adsorbates' own modes less a saddle's lowest, with those under 50 cm⁻¹ raised to that, and ideal gases with their full entropy. There's no tunnelling, and equivalent paths count once. Diffusion and a molecule's landing in its adsorbed state are assumed to have no barrier. An atom joins or leaves a solid, with no barrier, as a bare adatom. On a flat face a lone one usually lies well above the solid, so the last ligand may leave more easily at a real step or island. A metal atom can also do so with one of the face's O, as at a kink, and in a further run with one halogen. Either can give etching, which may or may not be real. Where DFT's layers of a compound film's own elements, or of Al or Zn, gather into islands, atoms also pass straight between those and the solids, which can speed etching as well as growth, though a step's values are a lone adatom's. Other atoms first have to leave theirs.", "simulation": "Our own mean-field rate equations, with 15 sites a nm² and nothing fitted to measurements, ran from the clean face for up to 100 cycles. Residues can go on building up for thousands, so even a growth that isn't marked as still changing may later fall, or stop. By-products never return, one with a metal, Si or B but no C or H leaves no faster than its vapour pressure in that functional allows (where it isn't also a reactant, and the calculated solids and 100 Pa of O2 can make it up; RPBE's is often many powers of ten above the others', and can give false etching), and the face keeps its structure. In a cycle, residues stay on top and block the face, and a solid that their chemical potentials favour is only noted. The precursor was also run by itself, on the steps that all its cycles on this face share, and once more with its metal's carbides, nitrides, oxides and phosphides free to grow and one atomic layer of the film within reach. Any carbon of its own can also become graphite, with no barrier, in a third such run, and in no other. In those three its own O, and its N except on a nitride, are crowded as its other fragments are. No other solid has a surface of its own, so the model can miss the growth of an oxide that ends a real window. The cycles ended sooner only where they repeated exactly, or were very slow to integrate. Any others are marked as still changing if their deposit varied by over 5% plus 0.005 atoms a nm² in the last 30, unless they swing. A swing's mean can depend on the time steps. The metal and each calculated compound of the film's two elements can grow, with no barrier to nucleation or to mixing, though a bare metal atom reaches a compound only through its pure solid, and one atomic layer of the earlier film can react in each cycle, or in the whole of a reactant's run by itself. Many windows rest on that depth. Bare foreign adatoms that are under 1e-20 a site name no solid, unless the face also holds islands of them, or bare carbon chains.", "crowding": "A fragment's binding weakens as in DFT's layers of it, or of one with the same two or more atoms other than H, and steeply beyond the densest, which a small cell can make too sharp for a large ligand. Any other, and NH3, is raised by the layer's spreading pressure times its van der Waals footprint, and if it's volatile by at most its binding. Any attraction in DFT's layers is left out, unless single atoms gather into islands. A gas with a calculated vapour pressure counts as volatile above 1e-4 Pa, a sharp switch that can itself start or stop the growth. Only this cycle's own layers lend their curves, so another cycle on this face may crowd the same fragment differently. A molecule that may lie on top of the layer takes almost no room, so one that evaporates slowly can pile up past a layer. A metal complex's saddle is raised as its reactants are, and any other by the mean of its two sides. There are no hydrogen bonds between unlike species, so NH3 and H2O are hindered too much. In 5678 of our rev-vdW-DF2 calculations of a fragment or a saddle in a layer of another, made after this rule was chosen, the mean rise was 0.52 eV, and 0.80 eV by this rule, whose mean error was 0.50 eV (77% of the rises' mean size). 40% of those layers were of O, CO, Cl or F, and 75% on pure metals. A full layer can jam, since a step's products need their whole size in it, which can give a false lack of growth. Growth can be very sensitive to those sizes: making one residue 7% smaller cut one cycle's a hundredfold, and giving fragments that differ only in H their own sizes, in place of one, moved some onsets by over 200 K, in several functionals alike. The model also assumes that H crowds only H, that bare metal atoms crowd only each other, that a co-reactant's own O, N, halogen, Si, B, Al or Zn species crowd only each other (but for O beside a halide or oxide precursor), and that all the rest crowd each other. In DFT's layers those groups do crowd each other. The assumption stands in for a real layer's defects and for reactions on top of it, so the groups' amounts can add up to more than a real face holds. One further run has a single group. Where a layer was calculated in two cells, and its lone fragment binds more strongly in the wider one than in the narrower, that gain is left out, as is any smaller repulsion."}, "checks_against_measurements": ["This model missed our pass mark against published processes (70% of each outcome right, and temperatures within 50 K, better than guessing their median and 75% in order). So did an earlier version, whose cases guided its changes. It ran at its own doses, on flat faces, and is fitted to no case, but wasn't built blind to any. Growth counted, self-limited or not, at any temperature that the paper tried, unless one foreign solid stayed favoured. The figures are rev-vdW-DF2's. Its new cases are too few for a pass. Of 6 processes that grew the metal, it grew it in 3, but all of those are just old cases with one more dose. In 6 that grew an oxide or a nitride, it grew no metal, but nothing else either. For 7 precursors, its temperatures of decomposition were a mean 219 K from the published ones (42% of the absolute temperature; +162 K with its sign), or 120 K (23%; +40 K) if their carbon can become graphite, against 85 K for guessing their median. Many of the published ones are only upper bounds, and one is disputed. On the old cases, which are no test of the changes, it grew the metal in 19 of the 24 that did (RPBE in 4, and rev-vdW-DF2 in 2 if every adsorbate crowds every other), and wrongly in 3 of the 11 that didn't. It was off by 78 K (16%; +58 K) in 18 lowest reported temperatures of growth, against 47 K for guessing, and by 267 K (50%; +255 K) in 8 of decomposition, or 126 K (24%; +37 K) with graphite, against 86 K. Temperatures outside 50 to 650 °C count as those ends, and without graphite 9 of the 15 precursors didn't decompose below 650 °C. Most of the processes that grew the metal burn the ligands of Ru, Rh or Ir, and none confirms the model's growth from a chloride, or of a silicide or an aluminide.", "The model also missed our pass mark on published processes for Co, Cu, Ni, Pt, W and four nitrides, with no silicide or aluminide among them. They were listed beforehand, but the model was then changed after runs on closely related cycles, and a few weren't calculated. In rev-vdW-DF2 it grew the metal in 13 of 15 that did (7 if every adsorbate crowds every other, and 4 in RPBE), though two of those were only a Cu precursor's own decomposition. The count stayed at 13 until more of nitrogen's steps were added, which made it 14, but that came after these results had been seen, so the gain is no test. It grew the metal in just 2 of 12 more that had been set aside as poorer tests. It grew a conducting nitride in 2 of 10 that did, and only from 450 °C. Of 28 that gave an oxide, another nitride or nothing, it wrongly grew the conductor in 11 (4 with that crowding), and nothing in 14. With O₂ or O₃ as the only co-reactant, all 12 processes of Co, Cu, Ni and W really gave oxides, but it gave the metal in 7. It was off by a mean 122 K (23% of the absolute temperature; +89 K with its sign) in 11 lowest reported temperatures of growth, most of all on the nitrides, against 79 K for guessing their median. In 11 temperatures of decomposition, many only bounds and none on Cu or Ni, it was off by 264 K (51%; +264 K), or 135 K (26%; +84 K) with graphite, against 66 K. Those figures count as 650 °C the 2 that didn't grow below that, and the 7 that didn't decompose (1 with graphite).", "Against the tabulated enthalpies of 26 whole reactions of 12 precursors (halides, carbonyls and RuO₄), for each molecule of precursor, the mean absolute error was 1.57 eV (47% of the mean size) in rev-vdW-DF2, 1.59 (47%) in r²SCAN+rVV10, 1.94 (57%) in optB88-vdW and 1.76 (52%) in RPBE. Every one was too far uphill in every method, so the methods' spread doesn't show this error. VASP repeated three of them in all but RPBE, and was a further 0.05 to 0.36 eV uphill (2% to 13% of the error). In rev-vdW-DF2, 93 differences between them of over 0.3 eV (5.1 on average) were 15% off, and 95% had the right sign. So rev-vdW-DF2 missed our pass mark (0.5 eV and 15%). For 3 that burn two precursors' ligands, the mean absolute error was 5.53 eV (8.9% of the mean size) in rev-vdW-DF2, 4.46 (7.1%) in r²SCAN+rVV10, 5.67 (9.1%) in optB88-vdW and 4.88 (7.8%) in RPBE. So rev-vdW-DF2 missed our pass mark (the same).", "Against 15 barriers of small molecules on Ru, Rh, Ir and NiAl, derived from measurements (three are those of functionals that match molecular beams, one of them RPBE), the mean absolute error was 0.41 eV (46% of the mean size) in rev-vdW-DF2, 0.50 (55%) in r²SCAN+rVV10, 0.35 (39%) in optB88-vdW and 0.16 (18%) in RPBE. On average rev-vdW-DF2 put the 7 from the gas 0.56 eV (77%) too low, the 5 splittings on the surface 0.29 eV (31%) too low and the 3 recombinations 0.28 eV (22%) too high. In rev-vdW-DF2, 29 differences between them of over 0.2 eV (0.87 on average) were 58% off, and 86% had the right sign. So rev-vdW-DF2 missed our pass mark (0.2 eV and 25%, with differences under 50% off and 85% right in sign). RPBE met it. Trends between faces are barely tested. No measured case had a halogen, a precursor or a large ligand, or was on Mo or a silicide.", "Against 9 binding energies of H, O and small molecules on Ru, Rh and Ir, derived from measurements, the mean absolute error was 0.33 eV (29% of the mean size) in rev-vdW-DF2, 0.49 (43%) in r²SCAN+rVV10, 0.33 (29%) in optB88-vdW and 0.29 (25%) in RPBE. In rev-vdW-DF2, all of them were too strong. RPBE's error is mostly that of NH₃ and two alkanes, which it binds too weakly or not at all. In rev-vdW-DF2, 7 differences between them of over 0.2 eV (0.61 on average) were 25% off, and 100% had the right sign. So rev-vdW-DF2 missed our pass mark (0.2 eV and 25%, with differences under 50% off and 85% right in sign). Trends between faces are barely tested. No measured case had a halogen, a precursor or a large ligand, or was on Mo or a compound."], "this_network": {"fragments": 49, "steps": {"with a saddle": 63, "with no saddle on their lowest proposed path": 1, "with an estimated top": 2, "dropped, since a fragment of theirs falls apart by itself": 2, "left out for want of a value": 1}, "layers": 11, "left_out": ["AlCl* + H* → Al* + HCl*"]}, "how_steps_are_given": "Each functional's list is the reaction energy and the barrier (electronic, in eV), and log10 of the rate constant per second at 200, 300 and 400 °C. All are for the bare face, and count from reactants that lie apart, so crowding changes them. A rate is the constant times each reactant's coverage, and a landing's is for one site at its dose's pressure. The bonds and the prefactor are rev-vdW-DF2's, and the prefactor goes with the electronic barrier at 300 °C. The lists of fastest steps rank only scissions, chosen transfers and desorption, and not additions or most other reverse steps, which may be faster.", "cycle": {"simulation": "rev-vdW-DF2's at 500 °C", "outcome": "self-limited growth, off the film's composition, with solid C favoured", "its last cycle's balance for each Ni atom, to two figures, without traces but with side reactions, which an endless supply of gas can make huge": "Ni(CH2CHCH2)2(g) + 7.8 AlCl3(g) + 8.4 H2(g) → 0.021 Ni5Al3(s) + 0.3 Ni3Al(s) + 7.4 AlCl(g) + 0.84 CH3CHCH2(g) + 1.2 C2H2(g) + 1.1 CH3(g) + 16 HCl(g)", "route": "One closed route along that cycle's net flows, for one unit of Ni3Al. Others run beside it, so its net reaction needn't be the balance.", "net": {"reaction": "3 Ni(CH2CHCH2)2(g) + AlCl3(g) + 9/2 H2(g) → Ni3Al(s) + 6 CH3CHCH2(g) + 3 HCl(g)", "electronic energy, and free energy at 200, 300 and 400 °C with each gas at 1 bar, in eV": {"rev-vdW-DF2": [-3.69, -4.2, -4.43, -4.64], "r²SCAN+rVV10": [-3.75, -4.26, -4.49, -4.7], "optB88-vdW": [-3.46, -3.97, -4.2, -4.41], "RPBE": [-3.83, -4.34, -4.57, -4.78]}, "agreement": "The functionals agree on the sign at 300 °C, where they differ by up to 0.37 eV, or 8% of its mean size.", "by_other_methods": {"about": "Enthalpy at 298 K, partly from measurement. The gases and the solid's free atoms are in each method, in Gaussians, with rev-vdW-DF2's vibrations. The atoms condense by their elements' measured enthalpies of sublimation (CRC Handbook, 2000), and a compound forms from its elements in rev-vdW-DF2. It has no spin–orbit coupling, whose lowering of a heavy atom would put deposition further downhill. No rate or simulation uses it. Against the tabulated enthalpies of 12 reductions of gaseous halides and oxides by H₂, the mean absolute error was 0.46 eV (20% of the mean size) in ωB97M-V, 0.55 (23%) in ωB97M(2) and 0.35 (15%) in CCSD(T). So ωB97M-V missed our pass mark (0.5 eV and 15%). On the 26 reactions by which the slabs' methods were checked, the mean absolute error was 0.72 eV (21% of the mean size) in ωB97M-V, 0.85 (25%) in ωB97M(2) and 0.32 (9.4%) in CCSD(T). On the 3 that burn ligands, the mean absolute error was 1.68 eV (2.7% of the mean size) in ωB97M-V, 1.68 (2.7%) in ωB97M(2) and 0.32 (2.1%) in CCSD(T) (on the 1 that gave a value). No scored case had Rh or Ir. The double hybrid ωB97M(2) can break down on Ni and Co complexes: it gives 4.0 eV for Ni(CO)4 → Ni + 4 CO, over twice CCSD(T)'s 1.9. No scored case had Co.", "enthalpy_at_25_°C_eV": {"CCSD(T)": -2.8, "ωB97M-V": -5.49, "ωB97M(2)": -0.13}}}, "doses": [{"dose": "Ni(CH2CHCH2)2", "sum": "3 Ni(CH2CHCH2)2(g) → 3 Ni* + 6 CHCHCH* + 6 H2(g)", "steps": [{"step": "Ni(CH2CHCH2)2(g) → Ni(CH2CHCH2)2*", "times": "3", "rev-vdW-DF2": [-3.7, 0.0, 3.8, 3.8, 3.8], "r²SCAN+rVV10": [-3.99, 0.0, 3.8, 3.8, 3.8], "optB88-vdW": [-3.73, 0.0, 3.8, 3.8, 3.8], "RPBE": [-2.12, 0.0, 3.8, 3.8, 3.8]}, {"step": "Ni(CH2CHCH2)2* → Ni(CH2CHCH2)* + CH2CHCH2*", "times": "3", "rev-vdW-DF2": [-1.14, 0.0, 13.0, 13.1, 13.1], "r²SCAN+rVV10": [-1.11, 0.0, 13.0, 13.1, 13.1], "optB88-vdW": [-1.18, 0.0, 13.0, 13.1, 13.1], "RPBE": [-1.3, 0.0, 13.0, 13.1, 13.1], "bonds_at_the_saddle": "Ni–C 2.76 Å", "log10_prefactor": 13.1}, {"step": "Ni(CH2CHCH2)* → Ni(CH2CHCH)* + H*", "times": "3", "rev-vdW-DF2": [-0.04, 0.85, 5.7, 7.0, 7.9], "r²SCAN+rVV10": [-0.02, 0.91, 5.0, 6.4, 7.4], "optB88-vdW": [-0.12, 0.84, 5.7, 7.0, 7.9], "RPBE": [-0.03, 0.93, 4.8, 6.2, 7.3], "bonds_at_the_saddle": "C–H 1.66 Å", "log10_prefactor": 14.4}, {"step": "Ni(CH2CHCH)* → Ni* + CH2CHCH*", "times": "3", "rev-vdW-DF2": [-0.01, 0.45, 8.5, 9.3, 9.9], "r²SCAN+rVV10": [0.32, 0.66, 6.3, 7.5, 8.3], "optB88-vdW": [-0.15, 0.37, 9.4, 10.0, 10.5], "RPBE": [-0.01, 0.5, 8.0, 8.9, 9.5], "bonds_at_the_saddle": "Ni–C 2.71 Å", "log10_prefactor": 13.3}, {"step": "CH2CHCH2* → CH2CHCH* + H*", "times": "3", "rev-vdW-DF2": [-0.01, 1.28, 1.6, 3.7, 5.2], "r²SCAN+rVV10": [0.04, 1.34, 1.0, 3.2, 4.8], "optB88-vdW": [-0.06, 1.29, 1.4, 3.6, 5.1], "RPBE": [0.08, 1.29, 1.5, 3.6, 5.1], "bonds_at_the_saddle": "C–H 1.57 Å", "log10_prefactor": 15.0}, {"step": "CH2CHCH* → CHCHCH* + H*", "times": "6", "rev-vdW-DF2": [-0.62, 0.88, 5.4, 6.9, 7.9], "r²SCAN+rVV10": [-0.79, 0.89, 5.3, 6.8, 7.8], "optB88-vdW": [-0.67, 0.88, 5.5, 6.9, 7.9], "RPBE": [-0.6, 0.88, 5.4, 6.9, 7.9], "bonds_at_the_saddle": "C–H 1.64 Å", "log10_prefactor": 14.6}, {"step": "2 H* → H2*", "times": "6", "rev-vdW-DF2": [1.0, 1.2, 0.7, 2.9, 4.5], "r²SCAN+rVV10": [1.13, 1.35, -0.9, 1.6, 3.4], "optB88-vdW": [1.28, -0.2, 2.2, 3.9], "RPBE": [0.84, 1.16, 1.1, 3.3, 4.8], "bonds_at_the_saddle": "H–H 0.83 Å", "log10_prefactor": 13.5}, {"step": "H2* → H2(g)", "times": "6", "rev-vdW-DF2": [0.04, 0.04, 11.3, 11.2, 11.1], "r²SCAN+rVV10": [0.03, 0.03, 11.4, 11.3, 11.2], "optB88-vdW": [0.05, 0.05, 11.2, 11.1, 11.0], "RPBE": [0.0, 0.0, 11.7, 11.5, 11.4], "log10_prefactor": 11.5}]}, {"dose": "AlCl3", "sum": "AlCl3(g) + 3 Ni* → Ni3Al(s) + 3 Cl*", "steps": [{"step": "AlCl3(g) → AlCl3*", "rev-vdW-DF2": [-2.74, 0.0, 4.0, 4.7, 4.8], "r²SCAN+rVV10": [-2.91, 0.0, 3.1, 4.2, 4.7], "optB88-vdW": [-2.8, 0.0, 3.8, 4.7, 4.8], "RPBE": [-1.88, 0.0, 4.8, 4.8, 4.8]}, {"step": "AlCl3* → AlCl2* + Cl*", "rev-vdW-DF2": [-0.01, 0.26, 10.3, 10.7, 11.1], "r²SCAN+rVV10": [0.01, 0.34, 9.5, 10.1, 10.5], "optB88-vdW": [0.01, 0.26, 10.3, 10.8, 11.2], "RPBE": [-0.06, 0.24, 10.5, 11.0, 11.3], "bonds_at_the_saddle": "Al–Cl 3.29 Å", "log10_prefactor": 13.1}, {"step": "AlCl2* → AlCl* + Cl*", "rev-vdW-DF2": [-0.57, 0.14, 11.5, 11.7, 11.9], "r²SCAN+rVV10": [-0.63, 0.2, 10.8, 11.1, 11.4], "optB88-vdW": [-0.57, 0.12, 11.7, 11.9, 12.1], "RPBE": [-0.66, 0.12, 11.6, 11.8, 12.0], "bonds_at_the_saddle": "Al–Cl 3.02 Å", "log10_prefactor": 12.9}, {"step": "AlCl* → Al* + Cl*", "rev-vdW-DF2": [-0.31, 0.47, 7.3, 8.2, 8.8], "r²SCAN+rVV10": [-0.38, 0.57, 6.3, 7.3, 8.1], "optB88-vdW": [-0.29, 0.5, 7.0, 7.9, 8.6], "RPBE": [-0.03, 0.78, 4.0, 5.5, 6.5], "bonds_at_the_saddle": "Al–Cl 3.07 Å", "log10_prefactor": 12.3}, {"step": "Ni* → Ni(s)", "times": "3", "reaction_energy_eV": {"rev-vdW-DF2": 0.21, "r²SCAN+rVV10": -0.05, "optB88-vdW": 0.28, "RPBE": 0.38}}, {"step": "5/3 Ni(s) + Al* → 1/3 Ni5Al3(s)", "times": "9/5", "reaction_energy_eV": {"rev-vdW-DF2": -0.99, "r²SCAN+rVV10": -0.97, "optB88-vdW": -0.92, "RPBE": -0.97}}, {"step": "3/4 Ni5Al3(s) → 5/4 Ni3Al(s) + Al*", "times": "4/5", "reaction_energy_eV": {"rev-vdW-DF2": 0.71, "r²SCAN+rVV10": 0.71, "optB88-vdW": 0.63, "RPBE": 0.7}}]}, {"dose": "H2", "sum": "6 CHCHCH* + 21/2 H2(g) + 3 Cl* → 6 CH3CHCH2(g) + 3 HCl(g)", "steps": [{"step": "H2(g) → H2*", "times": "21/2", "rev-vdW-DF2": [-0.04, 0.0, 5.8, 5.7, 5.7], "r²SCAN+rVV10": [-0.03, 0.0, 5.8, 5.7, 5.7], "optB88-vdW": [-0.05, 0.0, 5.8, 5.7, 5.7], "RPBE": [0.0, 0.0, 5.8, 5.7, 5.7]}, {"step": "H2* → 2 H*", "times": "21/2", "rev-vdW-DF2": [-1.0, 0.2, 8.2, 8.5, 8.6], "r²SCAN+rVV10": [-1.13, 0.22, 7.9, 8.3, 8.5], "optB88-vdW": [0.22, 8.0, 8.3, 8.5], "RPBE": [-0.84, 0.32, 6.9, 7.4, 7.7], "bonds_at_the_saddle": "H–H 0.83 Å", "log10_prefactor": 10.2}, {"step": "CHCHCH* + H* → CH2CHCH*", "times": "6", "rev-vdW-DF2": [0.62, 1.5, -2.7, 0.0, 2.0], "r²SCAN+rVV10": [0.79, 1.68, -4.6, -1.6, 0.6], "optB88-vdW": [0.67, 1.55, -3.2, -0.4, 1.6], "RPBE": [0.6, 1.48, -2.5, 0.2, 2.1], "bonds_at_the_saddle": "C–H 1.64 Å", "log10_prefactor": 13.2}, {"step": "CH2CHCH* + H* → CH2CHCH2*", "times": "6", "rev-vdW-DF2": [0.01, 1.28, 0.3, 2.6, 4.3], "r²SCAN+rVV10": [-0.04, 1.3, 0.1, 2.5, 4.2], "optB88-vdW": [0.06, 1.36, -0.5, 2.0, 3.7], "RPBE": [-0.08, 1.21, 1.1, 3.3, 4.8], "bonds_at_the_saddle": "C–H 1.57 Å", "log10_prefactor": 13.9}, {"step": "CH2CHCH2* + H* → CH3CHCH2*", "times": "6", "rev-vdW-DF2": [0.33, 1.26, -0.2, 2.1, 3.8], "r²SCAN+rVV10": [0.35, 1.3, -0.6, 1.8, 3.5], "optB88-vdW": [0.38, 1.33, -0.9, 1.6, 3.4], "RPBE": [0.16, 1.22, 0.2, 2.5, 4.1], "bonds_at_the_saddle": "C–H 1.73 Å", "log10_prefactor": 13.2}, {"step": "CH3CHCH2* → CH3CHCH2(g)", "times": "6", "rev-vdW-DF2": [1.7, 1.7, -0.3, 2.8, 4.9], "r²SCAN+rVV10": [1.8, 1.8, -1.4, 1.9, 4.1], "optB88-vdW": [1.77, 1.77, -1.0, 2.2, 4.4], "RPBE": [1.0, 1.0, 7.2, 9.0, 10.2], "log10_prefactor": 17.7}, {"step": "Cl* + H* → HCl(g)", "times": "3", "note": "No minimum was found for HCl*, whose pieces stand for it.", "rev-vdW-DF2": [2.56, 2.56, -11.8, -7.1, -3.9], "r²SCAN+rVV10": [2.76, 2.76, -13.9, -8.9, -5.4], "optB88-vdW": [2.67, 2.67, -13.0, -8.1, -4.7], "RPBE": [2.1, 2.1, -6.9, -3.1, -0.4], "log10_prefactor": 15.4}]}]}, "competing_reactions": {"fastest_steps_of_each_reactant_and_ligand": {"Ni(CH2CHCH2)2*": [{"step": "Ni(CH2CHCH2)2* → Ni(CH2CHCH2)* + CH2CHCH2*", "values": "as above"}, {"step": "Ni(CH2CHCH2)2* → Ni(CH2CHCH2)(CH2CHCH)* + H*", "rev-vdW-DF2": [-0.74, 0.75, 6.8, 7.9, 8.8], "r²SCAN+rVV10": [-0.78, 0.74, 6.8, 8.0, 8.8], "optB88-vdW": [-0.82, 0.78, 6.5, 7.7, 8.6], "RPBE": [-0.73, 0.81, 6.2, 7.5, 8.4], "bonds_at_the_saddle": "C–H 1.62 Å", "log10_prefactor": 14.5}, {"step": "Ni(CH2CHCH2)2* + H* → Ni(CH2CHCH2)* + CH3CHCH2*", "note": "Its top isn't a converged saddle, but is held where a learned potential's was.", "rev-vdW-DF2": [-0.81, 2.7, 4.7, 6.2], "r²SCAN+rVV10": [-0.76, 1.16, 1.7, 3.9, 5.5], "optB88-vdW": [-0.8, 1.04, 3.0, 5.0, 6.4], "RPBE": [-1.13, 0.86, 4.8, 6.5, 7.7], "log10_prefactor": 14.1}, {"step": "Ni(CH2CHCH2)2* → Ni(CH2CHCH2)2(g)", "rev-vdW-DF2": [3.7, 3.7, -20.7, -13.8, -9.0], "r²SCAN+rVV10": [3.99, 3.99, -23.8, -16.4, -11.2], "optB88-vdW": [3.73, 3.73, -21.1, -14.1, -9.3], "RPBE": [2.12, 2.12, -3.9, 0.1, 2.8], "log10_prefactor": 18.7}], "AlCl3*": [{"step": "AlCl3* → AlCl2* + Cl*", "values": "as above"}, {"step": "AlCl3* → AlCl3(g)", "rev-vdW-DF2": [2.74, 2.74, -12.0, -7.1, -3.7], "r²SCAN+rVV10": [2.91, 2.91, -13.8, -8.6, -5.0], "optB88-vdW": [2.8, 2.8, -12.7, -7.7, -4.2], "RPBE": [1.88, 1.88, -2.9, 0.4, 2.7], "log10_prefactor": 17.0}], "H2*": [{"step": "H2* → H2(g)", "values": "as above"}, {"step": "H2* → 2 H*", "values": "as above"}], "CH2CHCH2*": [{"step": "CH2CHCH2* → CH2CHCH* + H*", "values": "as above"}]}, "the_precursor_alone": {"about": "One dose and purge of the precursor on the clean face at 400 °C, in rev-vdW-DF2's simulation.", "gases_given_off_less_taken_up_per_nm2": {"H2(g)": 5.0, "Ni(CH2CHCH2)2(g)": -3.4, "CH3CHCH2(g)": 0.044}, "left_on_each_nm2": {"Ni*": 5.2, "CHCHCH*": 5.0, "Al(CH2CHCH2)*": 1.9}, "one_of_its_routes": "Ni(CH2CHCH2)2(g) → Ni* + 2 CHCHCH* + 2 H2(g)", "steps": [{"step": "Ni(CH2CHCH2)2(g) → Ni(CH2CHCH2)2*", "values": "as above"}, {"step": "Ni(CH2CHCH2)2* → Ni(CH2CHCH2)* + CH2CHCH2*", "values": "as above"}, {"step": "Ni(CH2CHCH2)* → Ni(CH2CHCH)* + H*", "values": "as above"}, {"step": "Ni(CH2CHCH)* → Ni* + CH2CHCH*", "values": "as above"}, {"step": "CH2CHCH2* → CH2CHCH* + H*", "values": "as above"}, {"step": "CH2CHCH* → CHCHCH* + H*", "times": "2", "values": "as above"}, {"step": "2 H* → H2*", "times": "2", "values": "as above"}, {"step": "H2* → H2(g)", "times": "2", "values": "as above"}]}, "by_thermodynamics": {"about": "Each reactant's most favourable overall reaction by itself or with the film, whatever its rate, among the calculated solids and this network's gases, by rev-vdW-DF2's free energy at 300 °C.", "Ni(CH2CHCH2)2": {"reaction": "3/2 NiAl(s) + Ni(CH2CHCH2)2(g) → 1/2 Ni5Al3(s) + 7/2 C(s) + 5/2 CH4(g)", "electronic energy, and free energy at 200, 300 and 400 °C with each gas at 1 bar, in eV": {"rev-vdW-DF2": [-4.17, -4.91, -5.05, -5.19], "r²SCAN+rVV10": [-4.21, -4.95, -5.09, -5.23], "optB88-vdW": [-4.21, -4.95, -5.1, -5.23], "RPBE": [-3.55, -4.29, -4.43, -4.57]}, "agreement": "The functionals agree on the sign at 300 °C, where they differ by up to 0.67 eV, or 14% of its mean size."}, "AlCl3": {"reaction": "AlCl3(g) → 1/2 [AlCl3]2(g)", "electronic energy, and free energy at 200, 300 and 400 °C with each gas at 1 bar, in eV": {"rev-vdW-DF2": [-0.63, -0.22, -0.14, -0.06], "r²SCAN+rVV10": [-0.72, -0.3, -0.23, -0.15], "optB88-vdW": [-0.65, -0.24, -0.16, -0.08], "RPBE": [-0.46, -0.05, 0.03, 0.11]}, "agreement": "The functionals disagree on the sign at 300 °C, where they differ by up to 0.26 eV, or 186% of its mean size."}, "H2": "none"}, "decomposition_in_the_gas": {"method": "Single points in Gaussian bases in our DFT code, on PBE0-D3(BJ) structures, for the single steps that a search with the learned potential OrbMol-v2 found likeliest. Saddles have transition-state theory's rates, and bonds that break without one a ceiling, from rejoining at every collision. The rates are for 10 Pa of the vapour in 100 Pa of N2, and are forward ones alone, so less is lost where the products rejoin. Surfaces, chains and routes of several steps aren't counted, and can be far faster. Against 5 measured rates of silanes' and aluminium alkyls' eliminations at high pressure, the rates were off by a mean factor of 18.1 in ωB97M-V, 19.8 in PBE0-D3(BJ) and 86.0 in r²SCAN-D4. As free-energy barriers, in ωB97M-V, 8 differences between them of over 0.2 eV (0.68 on average) were 29% off, and 100% had the right sign. So ωB97M-V missed our pass mark (tenfold, with differences under 50% off and 85% right in sign). No transition metal's rate was checked, nor the slowing at low pressure. These rates aren't in the simulation.", "Ni(CH2CHCH2)2": {"fastest_at_400_°C": "Ni(CH2CHCH2)2 → Ni + CH2CHCH2CH2CHCH2", "doubts": ["Some of these results are doubtful; see the notes after them."], "log10 of a ceiling on the calculated channels' forward rate per second at 200, 300 and 400 °C": {"ωB97M-V": [-9.1, -4.5, -1.2], "PBE0-D3(BJ)": [-11.0, -6.0, -2.5], "r²SCAN-D4": [-18.6, -11.8, -7.0], "ωB97M(2)": [-25.7, -17.7, -12.1], "CCSD(T)": [-18.4, -12.1, -7.7]}, "notes_on_the_results": {"doubts": ["The fastest channel, Ni(CH2CHCH2)2 → Ni + CH2CHCH2CH2CHCH2, needs a change of spin, so its real rate may be lower by many powers of ten.", "ωB97M-V's energy of Ni(CH2CHCH2)2 → Ni + CH2CHCH2CH2CHCH2 is 84 kJ/mol below CCSD(T)'s 334 (both electronic), so the main value is unsure.", "The energy of Ni(CH2CHCH2)2 → Ni + CH2CHCH2CH2CHCH2 by ωB97M(2) lies 66 kJ/mol outside the other functionals' 250 to 357 (all electronic). Either side may be wrong."]}}, "AlCl3": {"fastest_at_400_°C": "AlCl3 → AlCl2 + Cl", "log10 of a ceiling on the calculated channels' forward rate per second at 200, 300 and 400 °C": {"ωB97M-V": [-40.4, -30.4, -24.0], "PBE0-D3(BJ)": [-38.6, -28.8, -22.6], "r²SCAN-D4": [-38.8, -29.1, -22.9], "ωB97M(2)": [-39.3, -29.6, -23.4], "CCSD(T)": [-39.3, -29.6, -23.4]}, "notes_on_the_results": {"doubts": ["The splitting of Al2Cl6 isn't counted as decomposition. In ωB97M-V, 0.134% of the formula units in 10 Pa are single AlCl3 at 100 °C, and 99.8% at 400 °C. The total lacks their reactions with each other, and the oligomers' own channels."]}}, "H2": {"fastest_at_400_°C": "H2 → 2 H", "log10 of a ceiling on the calculated channels' forward rate per second at 200, 300 and 400 °C": {"ωB97M-V": [-39.8, -31.6, -25.8], "PBE0-D3(BJ)": [-38.0, -30.1, -24.5], "r²SCAN-D4": [-39.4, -31.3, -25.6], "ωB97M(2)": [-39.8, -31.6, -25.8], "CCSD(T)": [-40.2, -31.9, -26.1]}}}}, "simulated_growth": {"about": "Simulated every 25 °C. Growth is the metal's atoms a nm² in the last cycle, and counts from 0.15. It's unlimited, as in chemical vapour deposition, if it's over 30 or if a dose of the precursor by itself still deposits over a quarter as much after 200 to 1,900 s of it, on the shared steps, which lack any traps or routes that this cycle's add. That deposit may then still be changing, by tenfold or more. What one reactant deposits otherwise is named at about that share, and etching is a net loss of the metal. Such rates assume an endless supply of gas. Self-limited growth needn't be saturated, since the cycle may clear the residues that stop a reactant by itself. A window is where growth is self-limited, the metal's share of the deposit is within 9 at.% of the film's, the precursor doesn't go on depositing with its residues, and no foreign solid is named. One is named only if it's favoured at the end of every dose (in unlimited growth, of the precursor's), among the elements and the incomplete set of compounds, nearly all binary, that were calculated. The face also has to hold over one atom a nm² of each of its foreign elements, even if only in whole ligands, so a solid may be favoured within a window too. Of several, the one that gains most for each of its atoms is named, though another may be more stable. All four functionals put every checked deposition from a halide, a carbonyl or RuO4 too far uphill, by about half of its enthalpy's mean size, so a lack of growth, or etching, may be false even where they agree.", "doubt": "Any metal from the precursor by itself grows at this compound face's rates, though it would soon cover the face, so such growth may be false. The precursor's carbon has no sink in the model's main runs, so any that stays shuts the face, and limits the growth by assumption. A lack of deposition by the precursor alone, or a window's upper end, is therefore no sign that it's stable. In the other limit, if its carbon can also become graphite with no barrier, which may be too easy, the precursor alone first goes on depositing at 575 °C in rev-vdW-DF2. Only bare C atoms and chains become graphite, so any other fragments can jam the face, and delay that by over 100 K.", "rev-vdW-DF2": {"outcomes": {"50 to 75 °C": "no growth of NiAl", "100 to 475 °C": "no growth of NiAl, with solid C favoured", "500 to 600 °C": "self-limited growth, off the film's composition, with solid C favoured", "625 to 650 °C": "unlimited growth, off the film's composition, with solid C favoured"}, "°C": [100, 150, 200, 250, 300, 350, 400], "Ni in a cycle": [0, 0, 0, 0.016, 0, 0, 0.021], "Al in a cycle": [0, 0, 0, 0.016, 0, 0, 0.02], "Ni from the precursor alone, with no sink for its carbon": [0, 0, 0, 0, 0, 0, 0], "Ni from the precursor alone, if its residues can form solids, and its carbon graphite, with no barrier": [0, 0, 0, 0, 0, 0, 0], "still_changing_in_the_last_cycle": "275 °C", "C left in broken ligands by its first dose": [14, 14, 14, 14, 15, 15, 15], "at_400_°C_where_the_cycles_give_no_growth": {"left_on_each_nm2": {"Cl*": 6.6, "Ni*": 5.5, "CHCHCH*": 4.9, "NiCl*": 0.053}, "most_limiting_step": "CH2CHCH* + H* → CH2CHCH2*, in the dose and purge of H2. Its barrier on the bare face is 1.28 eV. Made ten times faster both ways, it raises the growth a few cycles later from 0.021 to 0.059, the most of 19 tried that pile up no residue. Over the last 20 of 200 more cycles the mean growth is 0.075 with that haste, and 0.021 without."}}, "r²SCAN+rVV10": {"outcomes": {"50 to 100 °C": "no growth of NiAl", "125 to 525 °C": "no growth of NiAl, with solid C favoured", "550 to 600 °C": "self-limited growth, with solid C favoured", "625 to 650 °C": "self-limited growth, off the film's composition, with solid C favoured"}, "°C": [100, 150, 200, 250, 300, 350, 400], "Ni in a cycle": [0, 0, 0.0074, 0.016, 0, 0, 0.005], "Al in a cycle": [0, 0, 0.0077, 0.017, 0, 0.011, 0.0058], "Ni from the precursor alone, with no sink for its carbon": [0, 0, 0, 0, 0, 0, 0], "Ni from the precursor alone, if its residues can form solids, and its carbon graphite, with no barrier": [0, 0, 0, 0, 0, 0, 0], "still_changing_in_the_last_cycle": "50 to 75 and 300 °C", "earlier_cycles_that_did_grow_where_the_last_doesn't,_if_ten_or_more": {"350 °C": 12}, "C left in broken ligands by its first dose": [11, 14, 14, 15, 15, 15, 16], "at_400_°C_where_the_cycles_give_no_growth": {"left_on_each_nm2": {"Cl*": 7.3, "CHCHCH*": 5.2, "Al*": 2.4}, "most_limiting_step": "CH2CHCH* + H* → CH2CHCH2*, in the dose and purge of H2. Its barrier on the bare face is 1.30 eV. Made ten times faster both ways, it raises the growth a few cycles later from 0.005 to 0.051, the most of 14 tried that pile up no residue. Over the last 20 of 200 more cycles the mean growth is 0.051 with that haste, and 0.005 without."}}, "optB88-vdW": {"outcomes": {"50 to 100 °C": "no growth of NiAl", "125 to 475 °C": "no growth of NiAl, with solid C favoured", "500 to 575 °C": "self-limited growth, off the film's composition, with solid C favoured", "600 °C": "unlimited growth, off the film's composition, with solid C favoured", "625 to 650 °C": "unlimited growth, off the film's composition, with solid C favoured; the precursor by itself deposits more if its residues can form Ni3C (which is unstable to its elements at 300 °C, and so stands for an impure film)"}, "°C": [100, 150, 200, 250, 300, 350, 400], "Ni in a cycle": [0, 0, 0, 0, 0, 0, 0.013], "Al in a cycle": [0, 0, 0, 0, 0, 0, 0.0081], "Ni from the precursor alone, with no sink for its carbon": [0, 0, 0, 0, 0, 0, 0], "Ni from the precursor alone, if its residues can form solids, and its carbon graphite, with no barrier": [0, 0, 0, 0, 0, 0, 0], "still_changing_in_the_last_cycle": "300 °C", "C left in broken ligands by its first dose": [13, 14, 14, 15, 15, 15, 16], "at_400_°C_where_the_cycles_give_no_growth": {"left_on_each_nm2": {"Ni*": 7.6, "Cl*": 6.4, "CHCHCH*": 5.0, "NiCl*": 0.31}, "most_limiting_step": "None was confirmed. Making Cl* + H* → HCl(g) ten times faster both ways raises the growth a few cycles later from 0.013 to 0.062, the most of 19 tried that pile up no residue, but that gain fades. Over the last 20 of 200 more cycles the mean growth is 0.0098 with that haste, and 0.013 without. No other step was followed so long."}}, "RPBE": {"outcomes": {"50 to 125 °C": "no growth of NiAl", "150 to 525 °C": "no growth of NiAl, with solid C favoured", "550 °C": "self-limited growth, off the film's composition, with solid C favoured", "575 °C": "etching, with solid C favoured", "600 °C": "etching, with solid C favoured; a dose converts or removes nearly all of the main solid within reach, so the amounts may depend on that assumed depth", "625 °C": "etching, with solid C favoured; a dose converts or removes nearly all of the main solid within reach, so the amounts may depend on that assumed depth; the precursor by itself deposits more if its residues can form Ni3C (which is unstable to its elements at 300 °C, and so stands for an impure film)", "650 °C": "etching, with solid C favoured; a dose converts or removes nearly all of the main solid within reach, so the amounts may depend on that assumed depth"}, "°C": [100, 150, 200, 250, 300, 350, 400], "Ni in a cycle": [0, 0, 0, 0, 0.0096, 0.0083, 0.0087], "Al in a cycle": [0, 0, 0, 0, 0.0095, 0.0082, 0.0052], "Ni from the precursor alone, with no sink for its carbon": [0, 0, 0, 0, 0, 0, 0], "Ni from the precursor alone, if its residues can form solids, and its carbon graphite, with no barrier": [0, 0, 0, 0, 0, 0, 0], "still_changing_in_the_last_cycle": "275 to 300 and 375 °C", "C left in broken ligands by its first dose": [12, 12, 12, 12, 12, 12, 12], "at_400_°C_where_the_cycles_give_no_growth": {"left_on_each_nm2": {"Ni*": 12, "CHCHCH*": 4.0, "NiCl*": 3.2, "Cl*": 0.52}, "most_limiting_step": "None was confirmed. Making Cl* + H* → HCl(g) ten times faster both ways raises the growth a few cycles later from 0.0087 to 0.043, the most of 16 tried that pile up no residue, but that gain fades. Over the last 20 of 200 more cycles the mean growth is 0.0092 with that haste, and 0.0087 without. No other step was followed so long."}}, "rev-vdW-DF2, if every adsorbate crowds every other": {"50 to 125 °C": "no growth of NiAl", "150 to 500 °C": "no growth of NiAl, with solid C favoured", "525 to 550 °C": "self-limited growth, off the film's composition, with solid C favoured", "575 to 650 °C": "unlimited growth, off the film's composition, with solid C favoured"}, "rev-vdW-DF2, if a metal atom can join or leave the film with one halogen, as at a kink": {"50 to 75 °C": "no growth of NiAl", "100 to 475 °C": "no growth of NiAl, with solid C favoured", "500 to 600 °C": "self-limited growth, off the film's composition, with solid C favoured", "625 to 650 °C": "unlimited growth, off the film's composition, with solid C favoured"}}, "one_simulated_cycle": {"about": "Cycle 18 of rev-vdW-DF2's simulation at 500 °C, on each nm². Only the largest amounts are given.", "doses": [{"dose": "Ni(CH2CHCH2)2", "gases_given_off_less_taken_up": {"H2(g)": 0.42, "Ni(CH2CHCH2)2(g)": -0.21, "C2H2(g)": 0.015}, "left_after_its_purge": {"Ni*": 12, "CHCHCH*": 4.9, "Cl*": 2.4, "NiCl*": 2.0, "NiCl2*": 0.072}, "change_in_solids": {"Ni3Al(s)": 0.11, "Ni5Al3(s)": -0.034}}, {"dose": "AlCl3", "gases_given_off_less_taken_up": {"AlCl3(g)": -1.6, "AlCl(g)": 1.5, "C2H2(g)": 0.032, "HCl(g)": 0.031}, "left_after_its_purge": {"Ni*": 12, "Cl*": 5.6, "CHCHCH*": 4.9, "NiCl2*": 0.95, "NiCl*": 0.31, "C*": 0.058}, "change_in_solids": {"Ni3Al(s)": 0.47, "Ni5Al3(s)": -0.12}}, {"dose": "H2", "gases_given_off_less_taken_up": {"HCl(g)": 3.3, "H2(g)": -2.2, "CH3(g)": 0.24, "C2H2(g)": 0.19, "CH3CHCH2(g)": 0.17}, "left_after_its_purge": {"Ni*": 12, "CHCHCH*": 4.5, "Cl*": 2.5, "NiCl*": 1.9, "NiCl2*": 0.072}, "change_in_solids": {"Ni3Al(s)": -0.51, "Ni5Al3(s)": 0.16, "NiAl(s)": 0.023}}]}, "simulated_window_up_to_400_°C": {"rev-vdW-DF2": "none", "r²SCAN+rVV10": "none", "optB88-vdW": "none", "RPBE": "none", "agreement": "No functional has one.", "rev-vdW-DF2, if every adsorbate crowds every other": "none", "rev-vdW-DF2, if the steps whose tops weren't found have no barrier": "none", "rev-vdW-DF2, if a metal atom can join or leave the film with one halogen, as at a kink": "none"}}